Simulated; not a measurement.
{"series": "A molecule breaks one of its bonds on a bare surface (the surface: bare ZrN(100))", "what_changes": "the etchant", "about": "These values are gathered from the members' own records, and the series may have further members that aren't given here. A pair of members is compared in the methods that have both. The methods disagree on it if two put it in opposite orders, each by more than any stated margin, and it's otherwise too close to tell if one is within that margin. Signs are counted likewise. A percentage is null where the mean size is within the margin. Agreement between methods doesn't show that they're right.", "quantities": [{"quantity": "the barrier from the lowest earlier minimum on the surface to the saddle, in eV", "methods_and_checks": ["Plane-wave PAW DFT on slabs in the DFT code, with no zero-point terms. A learned potential proposed the structures, r²SCAN+rVV10 converged them, and any other method is a single point on those. This sort of step hasn't been checked against measurements. Where 17 saddles from the same search were set against experiments, mostly for small molecules on silicon and metals, r²SCAN+rVV10's energy from the gas was off by 0.38 eV on average (70% of their mean size), and too low in 16. In a related check of 14 measured bonds of H, O, Cl and I atoms to metals, r²SCAN+rVV10 overbound by a mean 12% (28% in the four with a halogen), where RPBE erred by 5%. RPBE has no dispersion term, so can put a state that dispersion binds, as it does a large adsorbed molecule, far too high. The methods' agreement is therefore also counted without it."], "members": [{"member": "CCl₄", "note": "A path with no barrier was found. "}, {"member": "CF₄", "note": "Its own record lists a doubt.", "r²SCAN+rVV10": 0.67, "rev-vdW-DF2": 0.55, "RPBE": 0.62}, {"member": "CHF₃", "note": "Its own record lists a doubt.", "r²SCAN+rVV10": 0.67, "rev-vdW-DF2": 0.58, "RPBE": 0.64}, {"member": "CH₃F", "r²SCAN+rVV10": 0.43, "rev-vdW-DF2": 0.39, "RPBE": 0.41}, {"member": "ClF₃", "note": "A path with no barrier was found."}, {"member": "Cl₂", "note": "A path with no barrier was found."}, {"member": "NF₃", "note": "A path with no barrier was found."}, {"member": "SF₆", "note": "A path with no barrier was found."}, {"member": "XeF₂", "note": "A path with no barrier was found."}], "agreement": {"margin": 0.03, "all methods but RPBE": {"on_each_member's_sign": {"agree": 3, "disagree": 0}, "on_each_pair's_order": {"agree": 2, "disagree": 0, "too_close_to_tell": 1}}, "all methods": {"on_each_member's_sign": {"agree": 3, "disagree": 0}, "on_each_pair's_order": {"agree": 2, "disagree": 0, "too_close_to_tell": 1}}, "rev-vdW-DF2 against r²SCAN+rVV10": {"on_each_member's_sign": {"agree": 3, "disagree": 0}, "on_each_pair's_order": {"agree": 2, "disagree": 0, "too_close_to_tell": 1}, "mean_difference": -0.0833, "mean_absolute_difference_as_percent_of_the_mean_size": 14.1, "mean_absolute_difference_in_changes_between_members_as_percent_of_their_mean_size": 33.3}, "RPBE against r²SCAN+rVV10": {"on_each_member's_sign": {"agree": 3, "disagree": 0}, "on_each_pair's_order": {"agree": 2, "disagree": 0, "too_close_to_tell": 1}, "mean_difference": -0.0333, "mean_absolute_difference_as_percent_of_the_mean_size": 5.6, "mean_absolute_difference_in_changes_between_members_as_percent_of_their_mean_size": 12.5}}}, {"quantity": "the largest rise on the whole way from the reactants to the products, any desorption included, in eV", "methods_and_checks": ["Plane-wave PAW DFT on slabs in the DFT code, with no zero-point terms. A learned potential proposed the structures, r²SCAN+rVV10 converged them, and any other method is a single point on those. This sort of step hasn't been checked against measurements. Where 17 saddles from the same search were set against experiments, mostly for small molecules on silicon and metals, r²SCAN+rVV10's energy from the gas was off by 0.38 eV on average (70% of their mean size), and too low in 16. In a related check of 14 measured bonds of H, O, Cl and I atoms to metals, r²SCAN+rVV10 overbound by a mean 12% (28% in the four with a halogen), where RPBE erred by 5%. RPBE has no dispersion term, so can put a state that dispersion binds, as it does a large adsorbed molecule, far too high. The methods' agreement is therefore also counted without it."], "members": [{"member": "CCl₄", "note": "No saddle was found. Its own record lists a doubt. ", "r²SCAN+rVV10": 0.0}, {"member": "CF₄", "note": "Its own record lists a doubt.", "r²SCAN+rVV10": 0.67, "rev-vdW-DF2": 0.55, "RPBE": 0.84}, {"member": "CHF₃", "note": "Its own record lists a doubt.", "r²SCAN+rVV10": 0.67, "rev-vdW-DF2": 0.58, "RPBE": 0.81}, {"member": "CH₃F", "r²SCAN+rVV10": 0.43, "rev-vdW-DF2": 0.39, "RPBE": 0.41}, {"member": "ClF₃", "note": "No saddle was found. Its own record lists a doubt.", "r²SCAN+rVV10": 0.0}, {"member": "Cl₂", "note": "No saddle was found. Its own record lists a doubt. Its path starts with one bond already parted, for which no saddle was located.", "r²SCAN+rVV10": 0.0}, {"member": "NF₃", "note": "No saddle was found. Its own record lists a doubt.", "r²SCAN+rVV10": 0.0}, {"member": "SF₆", "note": "No saddle was found. Its own record lists a doubt. Its path starts with one bond already parted, for which no saddle was located.", "r²SCAN+rVV10": 0.0}, {"member": "XeF₂", "note": "No saddle was found. Its own record lists a doubt. Its path starts with one bond already parted, for which no saddle was located.", "r²SCAN+rVV10": 0.0}], "agreement": {"margin": 0.03, "all methods but RPBE": {"on_each_member's_sign": {"agree": 3, "disagree": 0}, "on_each_pair's_order": {"agree": 2, "disagree": 0, "too_close_to_tell": 1}}, "all methods": {"on_each_member's_sign": {"agree": 3, "disagree": 0}, "on_each_pair's_order": {"agree": 2, "disagree": 0, "too_close_to_tell": 1}}, "rev-vdW-DF2 against r²SCAN+rVV10": {"on_each_member's_sign": {"agree": 3, "disagree": 0}, "on_each_pair's_order": {"agree": 2, "disagree": 0, "too_close_to_tell": 1}, "mean_difference": -0.0833, "mean_absolute_difference_as_percent_of_the_mean_size": 14.1, "mean_absolute_difference_in_changes_between_members_as_percent_of_their_mean_size": 33.3}, "RPBE against r²SCAN+rVV10": {"on_each_member's_sign": {"agree": 3, "disagree": 0}, "on_each_pair's_order": {"agree": 2, "disagree": 0, "too_close_to_tell": 1}, "mean_difference": 0.0967, "mean_absolute_difference_as_percent_of_the_mean_size": 18.6, "mean_absolute_difference_in_changes_between_members_as_percent_of_their_mean_size": 79.2}}}, {"quantity": "the saddle's energy from the gas, in eV", "methods_and_checks": ["Plane-wave PAW DFT on slabs in the DFT code, with no zero-point terms. A learned potential proposed the structures, r²SCAN+rVV10 converged them, and any other method is a single point on those. This sort of step hasn't been checked against measurements. Where 17 saddles from the same search were set against experiments, mostly for small molecules on silicon and metals, r²SCAN+rVV10's energy from the gas was off by 0.38 eV on average (70% of their mean size), and too low in 16. In a related check of 14 measured bonds of H, O, Cl and I atoms to metals, r²SCAN+rVV10 overbound by a mean 12% (28% in the four with a halogen), where RPBE erred by 5%. RPBE has no dispersion term, so can put a state that dispersion binds, as it does a large adsorbed molecule, far too high. The methods' agreement is therefore also counted without it."], "members": [{"member": "CCl₄", "note": "A path with no barrier was found. "}, {"member": "CF₄", "note": "Its own record lists a doubt.", "r²SCAN+rVV10": 0.33, "rev-vdW-DF2": 0.34, "RPBE": 0.84}, {"member": "CHF₃", "note": "Its own record lists a doubt.", "r²SCAN+rVV10": 0.17, "rev-vdW-DF2": 0.24, "RPBE": 0.81}, {"member": "CH₃F", "r²SCAN+rVV10": -0.13, "rev-vdW-DF2": -0.06, "RPBE": 0.43}, {"member": "ClF₃", "note": "A path with no barrier was found."}, {"member": "Cl₂", "note": "A path with no barrier was found."}, {"member": "NF₃", "note": "A path with no barrier was found."}, {"member": "SF₆", "note": "A path with no barrier was found."}, {"member": "XeF₂", "note": "A path with no barrier was found."}], "agreement": {"margin": 0.03, "all methods but RPBE": {"on_each_member's_sign": {"agree": 3, "disagree": 0}, "on_each_pair's_order": {"agree": 3, "disagree": 0}}, "all methods": {"on_each_member's_sign": {"agree": 2, "disagree": 1}, "on_each_pair's_order": {"agree": 2, "disagree": 0, "too_close_to_tell": 1}}, "rev-vdW-DF2 against r²SCAN+rVV10": {"on_each_member's_sign": {"agree": 3, "disagree": 0}, "on_each_pair's_order": {"agree": 3, "disagree": 0}, "mean_difference": 0.05, "mean_absolute_difference_as_percent_of_the_mean_size": 23.8, "mean_absolute_difference_in_changes_between_members_as_percent_of_their_mean_size": 13.0}, "RPBE against r²SCAN+rVV10": {"on_each_member's_sign": {"agree": 2, "disagree": 1}, "on_each_pair's_order": {"agree": 2, "disagree": 0, "too_close_to_tell": 1}, "mean_difference": 0.57, "mean_absolute_difference_as_percent_of_the_mean_size": 271.4, "mean_absolute_difference_in_changes_between_members_as_percent_of_their_mean_size": 28.3}}}, {"quantity": "the reaction energy, in eV", "methods_and_checks": ["Plane-wave PAW DFT on slabs in the DFT code, with no zero-point terms. A learned potential proposed the structures, r²SCAN+rVV10 converged them, and any other method is a single point on those. This sort of step hasn't been checked against measurements. Where 17 saddles from the same search were set against experiments, mostly for small molecules on silicon and metals, r²SCAN+rVV10's energy from the gas was off by 0.38 eV on average (70% of their mean size), and too low in 16. In a related check of 14 measured bonds of H, O, Cl and I atoms to metals, r²SCAN+rVV10 overbound by a mean 12% (28% in the four with a halogen), where RPBE erred by 5%. RPBE has no dispersion term, so can put a state that dispersion binds, as it does a large adsorbed molecule, far too high. The methods' agreement is therefore also counted without it. A member's note names its product. In a plain one just one of the gas's bonds has parted, no halogen has taken the site of one of the surface's anions, and no two of those have bonded. A product that has reacted further can lie far lower, and so doesn't compare with plain ones."], "members": [{"member": "CCl₄", "note": "Its own record lists a doubt. Its path ends as CCl₃ (on 2 Zr) + Cl (on 1 Zr), where the CCl₃ is held only through its Cl, with no bond from its C to the surface. It's to the lowest product found, which is at another bond or site than the path. The path's own is -4.51 eV in r²SCAN+rVV10. The lowest product found with no other bond of the gas parted is CCl₃ (on 3 Zr) + Cl (on 1 Zr). Off the path, one of the potential's adsorbed complexes fell in DFT to CCl₂ (on 2 Zr) + Cl (on 1 Zr) + Cl (on 2 Zr), for a lower reaction energy, of -6.57 eV in r²SCAN+rVV10, which includes any change in the surface's own bonds.", "r²SCAN+rVV10": -5.55, "rev-vdW-DF2": -4.85, "RPBE": -3.89}, {"member": "CF₄", "note": "Its own record lists a doubt. Its path ends as CF₃ (on 2 Zr) + F (on 1 Zr), where C105–F108 is stretched by over a fifth. It's to the lowest product found, which is at another bond or site than the path. The path's own is -3.79 eV in r²SCAN+rVV10. The lowest product found with no other bond of the gas parted is another form of CF₃ (on 2 Zr) + F (on 1 Zr).", "r²SCAN+rVV10": -3.82, "rev-vdW-DF2": -3.42, "RPBE": -2.91}, {"member": "CHF₃", "note": "Its own record lists a doubt. Its path ends as CHF₂ (on 2 Zr) + F (on 1 Zr). It's to the lowest product found, which is at another bond or site than the path. The path's own is -3.38 eV in r²SCAN+rVV10. The lowest product found with no other bond of the gas parted is another form of CHF₂ (on 2 Zr) + F (on 1 Zr).", "r²SCAN+rVV10": -3.48, "rev-vdW-DF2": -3.03, "RPBE": -2.48}, {"member": "CH₃F", "note": "Its path ends as CH₃ (on 1 Zr) + F (on 1 Zr). It's to the lowest product found, which is at another bond or site than the path. The path's own is -3.54 eV in r²SCAN+rVV10. The lowest product found with no other bond of the gas parted is another form of CH₃ (on 1 Zr) + F (on 1 Zr).", "r²SCAN+rVV10": -3.6, "rev-vdW-DF2": -3.07, "RPBE": -2.78}, {"member": "ClF₃", "note": "Its own record lists a doubt. The value isn't for a plain product, since three of the gas's bonds have parted. A separate search gave no usable product with just one of the gas's bonds parted. Its path ends as Cl (on 1 Zr) + 3 F (each on 1 Zr). It's to the lowest product found, which is at another bond or site than the path. The path's own is -16.43 eV in r²SCAN+rVV10. The lowest product found with the same fragments as the path's end is another form of Cl (on 1 Zr) + 3 F (each on 1 Zr).", "r²SCAN+rVV10": -16.71, "rev-vdW-DF2": -15.25, "RPBE": -14.81}, {"member": "Cl₂", "note": "Its own record lists a doubt. Its path ends as 2 Cl (each on 1 Zr).", "r²SCAN+rVV10": -7.09, "rev-vdW-DF2": -6.31, "RPBE": -5.89}, {"member": "NF₃", "note": "Its own record lists a doubt. Its path ends as 3 F (each on 1 Zr) + N (on 1 N and 2 Zr). That has reacted further, for -13.01 eV in r²SCAN+rVV10, and the value is to the lowest product found that hasn't. The lowest product found with no other bond of the gas parted is F (on 1 Zr) + NF₂ (on 2 Zr).", "r²SCAN+rVV10": -6.18, "rev-vdW-DF2": -5.6, "RPBE": -4.97}, {"member": "SF₆", "note": "Its own record lists a doubt. The value isn't for a plain product, since four of the gas's bonds have parted. A separate search gave no usable product with just one of the gas's bonds parted. Its path ends as 2 F (each on 1 Zr) + SF₄ (on 1 Zr), where S105–F110 is stretched by over a fifth, where the SF₄ is held only through its F, with no bond from its S to the surface. It's to the lowest product found, which has other fragments than the path's end. The path's own is -7.19 eV in r²SCAN+rVV10. The lowest product found in which four of the gas's bonds have parted is 4 F (each on 1 Zr) + SF₂ (on 1 Zr). DFT also met a lower product, in which more of the gas's bonds have parted, for a reaction energy of -18.92 eV in r²SCAN+rVV10.", "r²SCAN+rVV10": -11.77, "rev-vdW-DF2": -11.24, "RPBE": -10.71}, {"member": "XeF₂", "note": "Its own record lists a doubt. The value isn't for a plain product, since two of the gas's bonds have parted. A separate search gave no usable product with just one of the gas's bonds parted. Its path ends as 2 F (each on 1 Zr) + Xe (near the surface, with no covalent bond to it).", "r²SCAN+rVV10": -9.5, "rev-vdW-DF2": -8.6, "RPBE": -8.09}], "agreement": {"margin": 0.03, "all methods but RPBE": {"on_each_member's_sign": {"agree": 9, "disagree": 0}, "on_each_pair's_order": {"agree": 36, "disagree": 0}}, "all methods": {"on_each_member's_sign": {"agree": 9, "disagree": 0}, "on_each_pair's_order": {"agree": 36, "disagree": 0}}, "rev-vdW-DF2 against r²SCAN+rVV10": {"on_each_member's_sign": {"agree": 9, "disagree": 0}, "on_each_pair's_order": {"agree": 36, "disagree": 0}, "mean_difference": 0.703, "mean_absolute_difference_as_percent_of_the_mean_size": 9.4, "mean_absolute_difference_in_changes_between_members_as_percent_of_their_mean_size": 6.9}, "RPBE against r²SCAN+rVV10": {"on_each_member's_sign": {"agree": 9, "disagree": 0}, "on_each_pair's_order": {"agree": 36, "disagree": 0}, "mean_difference": 1.24, "mean_absolute_difference_as_percent_of_the_mean_size": 16.5, "mean_absolute_difference_in_changes_between_members_as_percent_of_their_mean_size": 8.3}}}, {"quantity": "the adsorption energy, in eV", "methods_and_checks": ["Plane-wave PAW DFT on slabs in the DFT code, with no zero-point terms. A learned potential proposed the structures, r²SCAN+rVV10 converged them, and any other method is a single point on those. This sort of step hasn't been checked against measurements. Where 17 saddles from the same search were set against experiments, mostly for small molecules on silicon and metals, r²SCAN+rVV10's energy from the gas was off by 0.38 eV on average (70% of their mean size), and too low in 16. In a related check of 14 measured bonds of H, O, Cl and I atoms to metals, r²SCAN+rVV10 overbound by a mean 12% (28% in the four with a halogen), where RPBE erred by 5%. RPBE has no dispersion term, so can put a state that dispersion binds, as it does a large adsorbed molecule, far too high. The methods' agreement is therefore also counted without it."], "members": [{"member": "CF₄", "note": "Its own record lists a doubt.", "r²SCAN+rVV10": -0.34, "rev-vdW-DF2": -0.21, "RPBE": 0.22}, {"member": "CHF₃", "note": "Its own record lists a doubt.", "r²SCAN+rVV10": -0.49, "rev-vdW-DF2": -0.34, "RPBE": 0.17}, {"member": "CH₃F", "r²SCAN+rVV10": -0.56, "rev-vdW-DF2": -0.45, "RPBE": 0.01}], "agreement": {"margin": 0.03, "all methods but RPBE": {"on_each_member's_sign": {"agree": 3, "disagree": 0}, "on_each_pair's_order": {"agree": 3, "disagree": 0}}, "all methods": {"on_each_member's_sign": {"agree": 0, "disagree": 2, "too_close_to_tell": 1}, "on_each_pair's_order": {"agree": 3, "disagree": 0}}, "rev-vdW-DF2 against r²SCAN+rVV10": {"on_each_member's_sign": {"agree": 3, "disagree": 0}, "on_each_pair's_order": {"agree": 3, "disagree": 0}, "mean_difference": 0.13, "mean_absolute_difference_as_percent_of_the_mean_size": 28.1, "mean_absolute_difference_in_changes_between_members_as_percent_of_their_mean_size": 18.2}, "RPBE against r²SCAN+rVV10": {"on_each_member's_sign": {"agree": 0, "disagree": 2, "too_close_to_tell": 1}, "on_each_pair's_order": {"agree": 3, "disagree": 0}, "mean_difference": 0.597, "mean_absolute_difference_as_percent_of_the_mean_size": 128.8, "mean_absolute_difference_in_changes_between_members_as_percent_of_their_mean_size": 45.5}}}]}